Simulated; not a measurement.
{"material": "amorphous Ge₃₁Si₁₃In₁₂Se₄₄", "family": "selector and phase-change alloys", "design": {"base": "Se", "second": "Ge", "second_percent": 31, "third": "In", "third_percent": 12, "fourth": "Si", "fourth_percent": 13}, "nominal_atomic_percent": {"Ge": 31.0, "In": 12.0, "Se": 44.0, "Si": 13.0}, "method": "A learned potential (a NEP) cooled 6 melts of about 100 atoms (starting temperature 1200 K) at 0.7 K/ps, under 0.3 GPa, and another, PET-MAD, annealed them. r²SCAN+rVV10 then relaxed each glass's atoms and volume at 0 K. The melts were cooled under a load, which was chosen to bring six trial glasses near their measured densities. So fast a quench leaves more disorder than a real glass has, and the composition may really crystallise or unmix. VASP then calculated the cells in r²SCAN+rVV10 at one k-point, without spin. A cell counts as relaxed if no force is over 0.15 eV/Å. A learned potential proposes how the ions follow a strain or a field, and directions in which it slides are pinned. That can leave one cell's modulus a fifth too high. The moduli are Voigt's averages, an upper bound. Neighbours are counted within 0.4 Å of the sum of their covalent radii but not across four-membered rings, and their means are over the atoms. The mean bond length averages each kind of bond's median. The formation energy is from the elements' crystals and molecules, whose runs had their own cutoff and k-meshes, with no correction. The electrons' responses are plain r²SCAN's. The spectrum is of independent electrons on a finer mesh, with the empty bands raised by HSE06's shift. Tauc's line is fitted where α is 100,000 to 400,000 per cm. The index is at 1550 nm, from that spectrum alone. The index leaves out the defects' absorption, below the Tauc gap or under 0.25 eV in r²SCAN. From that cut up to the foot of the range of Tauc's fit, or to 0.2 eV above the cut if that is higher, ε₂ is capped by a curve of Tauc's form, (1 − cut/E)², which is scaled to meet the spectrum there, so that ε₂ falls to zero with no step. That shape is a choice. The index's standard error holds the cut and the cap still. A nearly gapless cell's index can be a fifth from the others'.", "check_against_measurements": {"summary": "Against measurements on chalcogenide films and glasses, this method's mean error, and its root-mean-square error in a change, were: density 3% low and 4% (32 cases, and 1 with no value); Young's modulus 14% low and 20% (32 cases); index 7% high and 11% (18 cases); dielectric constant κ 4% high and 24% (8 cases, and 2 with no value); Tauc gap 22% low and 29% (27 cases). Over amorphous materials of all sorts, they were 1% high and 2% for 50 bond lengths, and 1% high and 13% for 53 coordination numbers. Between like materials the Tauc gap did no better than predicting no change. There were too few cases to judge dielectric constant κ. No formation energy or thermal conductivity was compared. The check didn't have the cap on the spectrum, so the errors with that are untested.", "properties": {"density": {"bar": "met", "least_change_taken_as_resolved": "10%"}, "Young's modulus": {"bar": "missed, with an error in a change of 20%, against a bar of 13% and 44% for predicting no change", "least_change_taken_as_resolved": "22%"}, "refractive index": {"bar": "missed, with an error in a change of 11%, against a bar of 3.5% and 22% for predicting no change", "least_change_taken_as_resolved": "13%"}, "mean bond length": {"bar": "missed, with an error in a change of 2.7% among films, against a bar of 2% and 22% for predicting no change", "least_change_taken_as_resolved": "4%"}, "mean coordination number": {"bar": "missed, with an error in a change of 13% (15% among films), against a bar of 10% and 69% for predicting no change", "least_change_taken_as_resolved": "17%"}}, "failed": {"Tauc gap, between like materials": "an error in a change of 29%, against a bar of 9% and 24% for predicting no change"}}, "density_g_per_cm3": {"mean": 4.729, "standard_error": 0.016, "cells": 6}, "youngs_modulus_gpa": null, "refractive_index": {"mean": 3.516, "standard_error": 0.046, "cells": 4}, "static_dielectric_constant": {"mean": 20.171, "standard_error": 1.307, "cells": 2}, "tauc_gap_ev": {"mean": 0.761, "standard_error": 0.106, "cells": 4}, "mean_coordination": {"mean": 3.1, "standard_error": 0.016, "cells": 6}, "mean_bond_length_angstrom": {"mean": 2.498, "standard_error": 0.006, "cells": 6}, "formation_energy_ev_per_atom": {"mean": -0.206, "standard_error": 0.003, "cells": 6}, "reuss_lower_bound_on_youngs_modulus_gpa": null, "neighbours": {"Ge": {"Ge": {"number": 1.86, "median_distance_angstrom": 2.507}, "In": {"number": 0.188, "median_distance_angstrom": 2.739}, "Se": {"number": 1.317, "median_distance_angstrom": 2.473}, "Si": {"number": 0.409, "median_distance_angstrom": 2.426}}, "In": {"Ge": {"number": 0.486, "median_distance_angstrom": 2.739}, "In": {"number": 0.194, "median_distance_angstrom": 3.046}, "Se": {"number": 2.375, "median_distance_angstrom": 2.742}}, "Se": {"Ge": {"number": 0.928, "median_distance_angstrom": 2.473}, "In": {"number": 0.648, "median_distance_angstrom": 2.742}, "Si": {"number": 0.792, "median_distance_angstrom": 2.297}}, "Si": {"Ge": {"number": 0.974, "median_distance_angstrom": 2.426}, "Se": {"number": 2.679, "median_distance_angstrom": 2.297}, "Si": {"number": 0.333, "median_distance_angstrom": 2.343}}}, "spectrum": {"note": "Near and below the gap it includes the defect states that so fast a quench leaves. There one cell's transition can dominate, and so coarse a mesh can exaggerate it.", "photon_energy_ev": [0.3, 0.8, 1.3, 1.8, 2.3, 2.8, 3.3, 3.8], "epsilon_2": [0.0, 3.066, 4.475, 5.601, 7.617, 9.003, 10.393, 11.331]}, "each_cells_hse06_gap_between_levels_at_gamma_ev": [0.965, 0.709, 0.832, 0.95], "hse06_shift_of_the_spectrum_ev": 0.328, "each_cells_refractive_index": [3.383, 3.598, 3.555, 3.524], "notes_on_the_results": {"why_null": "Values of youngs_modulus_gpa and reuss_lower_bound_on_youngs_modulus_gpa that aren't known to be sound are left out.", "remarks": ["Cell 2 gave no response to a field. The electrons didn't reach self-consistency.", "Cell 4 gave no response to a field. Its ε∞ was very uneven or far too large, as a level in the gap can make it, and is left out.", "HSE06's highest filled and lowest empty levels at Γ may be a defect's.", "HSE06's shift is how much further apart it puts the six levels on each side of the gap, on average, than r²SCAN does.", "Tauc's line is fitted to the cells' mean r²SCAN spectrum of independent electrons, raised by HSE06's shift, where α is 100,000 to 400,000 cm⁻¹.", "The cells that have a spectrum have a mean density of 4.727 g/cm³.", "These cells' mean spectrum absorbs at the index's wavelength (α is about 30,000 cm⁻¹, before any cap), so that figure is the real part.", "The index depends on the place and the shape of its cut. With a linear ramp from 0.2 eV below the cut to 0.2 eV above it, in place of the cap, it would be 3.733."]}, "run_times": ["melt and quench on a learned NEP in LAMMPS, and an anneal on PET-MAD-S 1.6, 6 runs (100 atoms): 1,236 to 1,389 s each on 4 vCPUs (AMD EPYC).", "r²SCAN+rVV10 relaxation in VASP, 6 runs (100 atoms): 505 to 2,259 s each on 16 vCPUs (AMD EPYC, Intel Xeon).", "r²SCAN response to a field in VASP, 3 runs (100 atoms): 1,154 to 2,498 s each on 16 vCPUs (AMD EPYC, Intel Xeon).", "r²SCAN+rVV10 force constants in VASP, 3 runs (100 atoms): 667 to 697 s each on 16 vCPUs (AMD EPYC, Intel Xeon).", "r²SCAN+rVV10 elastic constants in VASP, 6 runs (100 atoms): 656 to 1,289 s each on 16 vCPUs (AMD EPYC, Intel Xeon).", "HSE06 levels in VASP, 4 runs (100 atoms): 126 to 253 s each on 16 vCPUs (AMD EPYC, Intel Xeon).", "r²SCAN optical spectrum in VASP, 4 runs (100 atoms): 347 to 487 s each on 16 vCPUs (AMD EPYC).", "r²SCAN response to a field in VASP, with no result: 5,578 s on 16 vCPUs (AMD EPYC)."]}